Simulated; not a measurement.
{"formula": "Bi2WO6", "space_group": "Pca2_1", "property": "relaxed structure and ground state", "method": {"name": "vdW-DF-cx", "program": "VASP 6.6.1", "in_general": "The crystal is relaxed with density functional theory in VASP, a plane-wave PAW code, using vdW-DF-cx, a nonlocal van der Waals functional, with spin. DFT starts from a learned potential's guess (PET-MAD or PET-OMat) where that lies near the starting structure, and from the starting structure too where the guess goes far. A few collinear magnetic orders are tried wherever a moment survives, and the relaxation keeps the starting symmetry unless such an order lowers it. All this is at 0 K, for perfectly ordered crystals, without zero-point energy, spin–orbit coupling or a Hubbard U. VASP gives the energies, forces and stresses, and our own optimiser moves the atoms and the cell, with the stress corrected for the finite cutoff.", "caveats": ["Spin–orbit coupling, which is left out, may narrow this gap. In our tests on 266 insulators with bismuth, pooled over methods from PBE and r²SCAN to hybrids and G₀W₀, it took 0.45 eV off the gap in the median, and up to 1.7."]}, "values": {"volume_Å3_per_atom": 13.44, "density_g_per_cm3": 9.58, "formation_energy_eV_per_atom": -1.803, "band_gap_eV": 2.04, "least_direct_gap_eV": 2.04, "magnetic_order": "none"}, "structure": {"cell": {"a": 5.433, "b": 16.433, "c": 5.419}, "sites": [["Bi", "4a", 0.0175, 0.0779, 0.0113], ["Bi", "4a", 0.0195, 0.5781, 0.5], ["W", "4a", -0.0064, 0.7502, 0.0147], ["O", "4a", 0.0547, 0.1395, 0.5919], ["O", "4a", 0.0648, 0.6403, 0.0752], ["O", "4a", 0.1953, 0.7658, 0.753], ["O", "4a", 0.2056, 0.2656, 0.8503], ["O", "4a", 0.2442, 0.9982, 0.2843], ["O", "4a", 0.2433, 0.4985, 0.7719]], "relaxed_in": "vdW-DF-cx", "starting_structure": "a measured one from the Crystallography Open Database", "before_relaxation": {"space_group": "Pca2_1", "cell": {"a": 5.434, "b": 16.432, "c": 5.456}, "sites": [["Bi", "4a", 0.0141, 0.0747, 0], ["Bi", "4a", 0.0261, 0.5803, 0.488], ["W", "4a", 0.0016, 0.7512, 0.015], ["O", "4a", 0.045, 0.1388, 0.595], ["O", "4a", 0.071, 0.6435, 0.078], ["O", "4a", 0.205, 0.7651, 0.771], ["O", "4a", 0.212, 0.265, 0.848], ["O", "4a", 0.238, 0.999, 0.282], ["O", "4a", 0.241, 0.5032, 0.773]]}}, "measured": ["Measured at 296 K: a = 5.434 Å, b = 16.432 Å and c = 5.456 Å (Okudera et al., Acta Crystallographica B, 2018; COD 2108252). The relaxed volume is 0.7% smaller. In the measured cell, the relaxed fractional coordinates put every atom within 0.12 Å of its measured place."], "notes_on_the_results": {"notes": ["Relaxed Bi₂WO₆: space group Pca2_1, 36 atoms in the primitive cell, 13.44 Å³ per atom, 9.58 g/cm³", "Neighbours: Bi1 has 6 O at 2.21 to 2.57 Å. Bi2 has 7 O (6 at 2.21 to 2.53 and 1 at 2.96 Å) [2 more O at 3.29 to 3.36 Å]. W has 6 O (4 at 1.81 to 1.88 and 2 at 2.13 to 2.14 Å) [WO₆ octahedron, uneven bonds, angles 81 to 99°]. O1 and O2 have 1 W at 1.88 Å and 2 Bi at 2.50 to 2.57 Å. O3 has 2 W at 1.81 and 2.14 Å (159° apart). O4 has 2 W at 1.82 and 2.13 Å (147° apart) and 1 Bi at 2.96 Å. O5 and O6 have 4 Bi at 2.21 to 2.45 Å. The shortest Bi–Bi distance is 3.69 Å, W–W 3.79 Å and Bi–W 3.83 Å.", "DFT ends in this structure both from the starting structure and from a learned potential's guess.", "Formation energy: −1.803 eV per atom, from rhombohedral Bi (space group R-3m), bcc W (space group Im-3m) and O₂ molecules.", "Magnetism: no moments survive from a start with parallel spins.", "Band gap (vdW-DF-cx): 2.04 eV, direct, at Γ. The valence bands are as high at a point near k = (0.11, 0, 0), to within 0.01 eV. The conduction bands are as low at the zone-boundary point k = (0, 0.5, 0), to within 0.01 eV. Spin–orbit coupling, which is left out, may narrow this gap. In our tests on 266 insulators with bismuth, pooled over methods from PBE and r²SCAN to hybrids and G₀W₀, it took 0.45 eV off the gap in the median, and up to 1.7. Here k is in the reciprocal axes of the conventional cell."]}, "run_times": {"this_calculation": ["The learned potential PET-MAD, first guess at the structure, which DFT may not use (36 atoms): 10 s on 4 vCPUs (AMD EPYC).", "VASP, vdW-DF-cx single point, 3 runs (36 atoms): from 4.8 min (50 k-points) to 7.7 min (12 k-points, spin-polarised, light settings) on 32 vCPUs, summing to 18 min.", "The learned potential PET-OMat, finite-difference Hessian to precondition DFT's relaxation, 2 runs (36 atoms): 14 to 18 s each on 4 vCPUs (AMD EPYC).", "VASP, vdW-DF-cx relaxation, 2 runs (36 atoms): 12 min (9 k-points, 7 steps) and 14 min (12 k-points, 8 steps) on 32 vCPUs (AMD EPYC).", "VASP, vdW-DF-cx single point with band energies (36 atoms, 18 k-points, bands at 69 k-points): 11 min on 32 vCPUs (AMD EPYC).", "Together these used 29 vCPU-hours."]}}